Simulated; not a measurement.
{"formula": "SnV6O12", "space_group": "R-3", "property": "magnetic moments under pressure", "method": {"name": "r²SCAN+U (U = 1 eV on V), from cells of slightly less and more volume with the shape and atoms relaxed, at 0 K", "program": "dft", "known_error": "In our tests of r²SCAN on three strongly magnetic metals, the net moment's fall with pressure was within 12% of the measured one in two of them, but three times too small in YFe₂, and in 29 crystals whose d ln m/d ln V was 1 or more, another meta-GGA found no magnetic order in half, and typically differed by a factor of two in the rest."}, "notes": ["The values leave out spin–orbit coupling.", "The remaining notes are on the crystal's structure and ground state.", "r²SCAN+U can choose the wrong magnetic order, or give one to a crystal that really has none."], "caution": "Some of these results are doubtful; see the notes after them.", "structure": {"cell": {"a": 8.962, "c": 8.237}, "sites": [["Sn", "3a", 0, 0, 0], ["V", "18f", 0.0355, 0.7863, 0.6434], ["O", "18f", 0.0208, 0.8136, 0.8786], ["O", "18f", 0.0293, 0.8186, 0.3866]], "relaxed_in": "r²SCAN+U (U = 1 eV on V)", "starting_structure": "a calculated one from the Alexandria database"}, "values": {"log_moment_slope_with_log_volume": 0.33, "hydrostatic_bulk_modulus_GPa": 221}, "ground_state": {"method": "r²SCAN+U", "program": "dft", "energy_above_hull_meV_per_atom": 61, "magnetic_order": "ferromagnetic", "kind_of_order_is_decided_in_this_method": false}, "notes_on_the_results": {"notes": ["With 2% less and more volume (steps of 0.02 in ln V), and the shape and atoms relaxed, in the same magnetic order, the pressure changes by +4.60 and −4.23 GPa, which is a bulk modulus of 221 GPa. Each 1% of volume changes a by 0.32% and c by 0.36%.", "The integral of the spin density's size, which is 0.58 μB per atom, changes by −0.65% when squeezed and by +0.67% when stretched, so d ln m/d ln V is 0.33. The net moment doesn't change.", "Its elastic constants didn't settle whether the structure is mechanically stable, and these results are for it with its symmetry kept.", "The remaining notes are on the crystal's structure and ground state.", "The search of magnetic orders also led to another form, with space group R-3 and 10.14 Å³ per atom, which is 5 meV per atom lower.", "The magnetic order is undecided, since the lowest states are too close to rank with confidence.", "The crystal comes out as a metal with its U, which suits insulators: a U favours moments, and an order of charges or orbitals that would open a gap can be missed."]}, "run_times": {"this_property": ["r²SCAN+U relaxation in a fixed cell, 7 runs (19 atoms, 540 k-points, spin-polarised): from 36 s (3 steps) to 71 s (6 steps) on 16 vCPUs (AMD EPYC), summing to 5.9 min."]}}